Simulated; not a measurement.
{"formula": "Cu3CrO6", "space_group": "R-3", "property": "magnetic moments under pressure", "method": {"name": "r²SCAN, from cells of slightly less and more volume with the shape and atoms relaxed, at 0 K", "program": "dft", "known_error": "In our tests of r²SCAN on three strongly magnetic metals, the net moment's fall with pressure was within 12% of the measured one in two of them, but three times too small in YFe₂, and in 29 crystals whose d ln m/d ln V was 1 or more, another meta-GGA found no magnetic order in half, and typically differed by a factor of two in the rest."}, "notes": ["The remaining notes are on the crystal's structure and ground state.", "Without a U, r²SCAN can turn an insulating oxide or halide with moments into a metal.", "r²SCAN can give a metal moments that are too large, or that the real one lacks, and can choose the wrong order."], "caution": "Some of these results are doubtful; see the notes after them.", "structure": {"cell": {"a": 8.571, "c": 9.042}, "sites": [["Cu", "18f", 0.0319, 0.2865, 0.1981], ["Cr", "3a", 0, 0, 0], ["Cr", "3b", 0, 0, 0.5], ["O", "18f", 0.0126, 0.8211, 0.6115], ["O", "18f", 0.0187, 0.8331, 0.125]], "relaxed_in": "r²SCAN", "starting_structure": "a calculated one from the Alexandria database"}, "values": {"log_moment_slope_with_log_volume": 1.35, "hydrostatic_bulk_modulus_GPa": 181}, "ground_state": {"method": "r²SCAN", "program": "dft", "energy_above_hull_meV_per_atom": 191, "magnetic_order": "antiferromagnetic", "kind_of_order_is_decided_in_this_method": false}, "notes_on_the_results": {"notes": ["With 2% less and more volume (steps of 0.02 in ln V), and the shape and atoms relaxed, in the same magnetic order, the pressure changes by +3.83 and −3.42 GPa, which is a bulk modulus of 181 GPa. Each 1% of volume changes a by 0.31% and c by 0.37%.", "The integral of the spin density's size, which is 0.28 μB per atom, changes by −2.77% when squeezed and by +2.65% when stretched, so d ln m/d ln V is 1.35.", "Its elastic constants didn't settle whether the structure is mechanically stable, and these results are for it with its symmetry kept.", "The remaining notes are on the crystal's structure and ground state.", "The magnetic order is undecided, since the lowest states are too close to rank with confidence.", "In its magnetic order, a distortion shifts atoms by up to 0.04 Å, which is averaged out in the structure that is given."]}, "run_times": {"this_property": ["r²SCAN relaxation in a fixed cell, 5 runs (40 atoms, 324 k-points, spin-polarised): from 4.0 min (5 steps) to 7.2 min (7 steps) on 16 vCPUs, summing to 29 min."]}}